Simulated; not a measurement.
{"fragment": "Al(CH3)ClF", "formula": "AlCH3ClF", "face": "γ-TiAl(110)", "about": "Part of a network of reactions for the thermal atomic layer deposition of TiAl on itself. The slab was cut from the crystal at rev-vdW-DF2's lattice (a = 2.808, c = 4.064 Å), and is 8.4 Å thick, with its lowest 57% of atoms held and Al outermost. Its indices are those of the usual four-atom cell, whose a is √2 times that one. In rev-vdW-DF2 it had the lowest surface energy, by only 1 to 3%, of 8 endings of 5 low-index faces that aren't polar, each in its smallest cell, at chemical potentials midway between those of the film's equilibria with its two neighbouring solids. In rev-vdW-DF2's tests of this slab with Cl, CO and an adatom, a finer k-mesh than the energies' moved an energy of adsorption by up to 0.02 eV (1.3%), a wider cell (where the site was the same) by 0.02 eV (1.4%), and more held layers by 0.09 eV (6.0%), where the percentages are of those energies' mean size. The film is taken to be this form of the crystal, though it may grow in another, or be amorphous. The clean slab has no moment in rev-vdW-DF2, but r²SCAN+rVV10 has a magnetic state that is 5 meV an atom lower, which isn't used.", "method": "Plane-wave PAW DFT. rev-vdW-DF2 made the structures and vibrations, from starts that learned potentials proposed, and r²SCAN+rVV10, optB88-vdW and RPBE are single points on those structures. optB88-vdW is close kin to rev-vdW-DF2, so their agreement shows little, and RPBE has no dispersion, so it binds large fragments too weakly. A star marks what is adsorbed. Each fragment is alone in its cell on a clean face, where a film that grows is crowded and rough. Energies are electronic, with no zero-point energy unless they say so. The slab is Al48Ti36, with its lowest 48 atoms held, in a cell of 1.37 nm² by 25 Å, with a dipole correction. Its k-mesh is 2×2 shifted for structures and 3×3 for energies, which are extrapolated from a Gaussian smearing of 0.2 eV. Each energy had a search for lower electronic states. rev-vdW-DF2's also tested for a magnet, and the other methods have spin only where it found one. Free molecules and solids were relaxed in rev-vdW-DF2 too, in cells and meshes of their own, and each method has one cutoff for them and the slab. Atoms count as bonded within 1.22 times the sum of their covalent radii plus 0.1 Å, and hollows of different stacking aren't told apart. Wavenumbers are with the slab held still, so by the reduced mass the stretch of a bond to one of its atoms is too low, by up to about half where that atom is much the lighter.", "search": "The learned potential PET-MAD relaxed 112 starts, which were made by docking it at random sites. It then tried 64 changes to the lowest. Another learned potential relaxed 144 more starts. DFT relaxed 5 of the proposed structures.", "known_errors": ["Against 9 binding energies of H, O and small molecules on Ru, Rh and Ir, derived from measurements, the mean absolute error was 0.33 eV (29% of the mean size) in rev-vdW-DF2, 0.49 (43%) in r²SCAN+rVV10, 0.33 (29%) in optB88-vdW and 0.29 (25%) in RPBE. In rev-vdW-DF2, all of them were too strong. RPBE's error is mostly that of NH₃ and two alkanes, which it binds too weakly or not at all. In rev-vdW-DF2, 7 differences between them of over 0.2 eV (0.61 on average) were 25% off, and 100% had the right sign. So rev-vdW-DF2 missed our pass mark (0.2 eV and 25%, with differences under 50% off and 85% right in sign). Trends between faces are barely tested. No measured case had a halogen, a precursor or a large ligand, or was on Mo or a compound.", "In all 26 whole reactions that were checked against tabulated enthalpies (of metal halides, carbonyls and RuO₄), all four methods put the way from the gaseous precursor to the film too far uphill, by a mean 1.6 to 1.9 eV a molecule (47% to 57% of the mean size). Their spread doesn't show this error, and how it's shared among the steps is unknown.", "A random 75 early fragments were searched again, about three times as hard and from another seed. In rev-vdW-DF2 that found a state over 0.1 eV lower (3% of a mean formation energy) in 6 of them, by at most 0.8 eV. The larger ones among them had had about 50 to 65 starts on PET-MAD, where later ones have 112."], "first_starts_that_became_something_else_on_PET-MAD": {"Al(CH3)Cl* + F*": 1, "Al(CH3)F* + Cl*": 1}, "adsorption_energy_eV": {"reaction": "Al(CH3)ClF(g) → Al(CH3)ClF*", "rev-vdW-DF2": -1.81, "r²SCAN+rVV10": -2.02, "optB88-vdW": -1.82, "RPBE": -1.12, "range": "0.90 eV, 53% of their mean size (0.21 eV without RPBE)", "signs": "agree"}, "formation_energy_eV": {"reaction": "Al(solid) + CH4(g) + HCl(g) + HF(g) → Al(CH3)ClF* + 1.5 H2(g)", "rev-vdW-DF2": -3.6, "r²SCAN+rVV10": -3.81, "optB88-vdW": -3.88, "RPBE": -2.77, "range": "1.11 eV, 32% of their mean size (0.28 eV without RPBE)", "signs": "agree"}, "desorption": {"about": "Whole, by detailed balance with an ideal gas, assuming that every collision sticks with no barrier, on 15 sites a nm². It may react sooner. The adsorbate's atoms vibrate harmonically on a rigid slab, with imaginary modes and those under 50 cm⁻¹ raised to that, which understates the entropy of what is loosely bound.", "°C": [200, 300, 400], "rev-vdW-DF2_zero_point_change_on_adsorbing_eV": 0.0, "free_energy_of_adsorption_at_10_Pa_eV": {"rev-vdW-DF2": [-0.46, -0.19, 0.08], "r²SCAN+rVV10": [-0.68, -0.4, -0.14], "optB88-vdW": [-0.48, -0.21, 0.06], "RPBE": [0.22, 0.49, 0.76]}, "log10_rate_constant_per_s": {"rev-vdW-DF2": [-1.0, 2.2, 4.4], "r²SCAN+rVV10": [-3.3, 0.3, 2.8], "optB88-vdW": [-1.2, 2.1, 4.3], "RPBE": [6.3, 8.2, 9.5], "range": [9.6, 7.9, 6.7], "range_without_RPBE": [2.3, 1.9, 1.6]}}, "in_rev-vdW-DF2": {"bonded": "Al to 4 Al and 1 Ti; Cl to 1 Al; F to 1 Al", "bonds_to_the_slab_Å": {"Al1–Al(s)": [2.82, 2.9, 3.0, 3.08], "Al1–Ti(s)": [2.84], "Cl6–Al(s)": [2.37], "F7–Al(s)": [1.87]}, "own_bonds_Å": {"Al1–C2": 1.97, "C2–H3": 1.1, "C2–H4": 1.1, "C2–H5": 1.1, "Al1–Cl6": 2.38, "Al1–F7": 1.87}, "bader_charge_e": -1.03, "bader_charges_e": {"Al1": 1.55, "C2": -0.7, "H3": -0.02, "H4": 0.0, "H5": -0.01, "Cl6": -0.88, "F7": -0.97}, "work_function_eV": {"clean": 4.29, "with_it": 4.61}, "d_band_centre_of_the_bonded_atoms_when_clean_eV": 1.13, "largest_move_of_a_slab_atom_Å": 0.17, "wavenumbers_cm-1": "50 77 87 102 129 154 161 174 205 287 347 430 614 640 651 1177 1389 1390 2917 2988 2999", "poses_and_their_eV_above_it_on_the_structures_mesh": [["Al to 4 Al and 1 Ti; Cl to 1 Al; F to 1 Al", 0.0], ["Al to 4 Al and 1 Ti; Cl to 1 Al; F to 1 Al", 0.06], ["Al to 4 Al and 1 Ti; C to 1 Al; F to 1 Al", 0.34], ["Al to 3 Al and 1 Ti; Cl to 1 Al; F to 1 Al", 0.36]], "structure_Å": "Al1 0.00 0.00 1.60; C2 -0.18 1.34 3.03; H3 -1.07 1.98 2.90; H4 -0.26 0.84 4.01; H5 0.70 2.01 3.07; Cl6 1.75 -1.34 2.49; F7 -1.42 -1.18 1.92; Ti(s) 0.08 0.09 -1.24; Al(s) 2.14 1.50 -0.03; Al(s) -2.00 1.51 -0.05; Al(s) 2.14 -1.33 0.16; Al(s) -2.01 -1.35 0.16"}, "run_times": ["a search for a fragment's poses with the learned potential PET-MAD (91 atoms): 574 s on 16 vCPUs (AMD EPYC).", "relaxations with a learned potential, and not DFT (91 atoms): 21 s on one shared H100.", "rev-vdW-DF2 relaxation of a slab, 6 runs (84 to 91 atoms): 24 to 214 s each on 16 vCPUs (AMD EPYC, Intel Xeon).", "rev-vdW-DF2 single point on a slab, with a search for lower electronic states, 3 runs (84 to 91 atoms): 22 to 423 s each on 16 vCPUs (AMD EPYC).", "r²SCAN+rVV10 single point on a slab, with a search for lower electronic states, 2 runs (84 to 91 atoms): 85 to 226 s each on 16 vCPUs (AMD EPYC, Intel Xeon).", "optB88-vdW single point on a slab, with a search for lower electronic states, 2 runs (84 to 91 atoms): 35 to 47 s each on 16 vCPUs (AMD EPYC).", "RPBE single point on a slab, with a search for lower electronic states, 2 runs (84 to 91 atoms): 26 to 101 s each on 16 vCPUs (AMD EPYC, Intel Xeon).", "rev-vdW-DF2 force constants of an adsorbate by finite differences in the DFT code, 2 runs (91 atoms): 260 to 429 s each on 16 vCPUs (AMD EPYC)."]}